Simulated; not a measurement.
{"formula": "EuCuP", "space_group": "P6_3/mmc", "property": "phonon spectrum", "method": {"name": "harmonic phonons by finite displacements in r²SCAN", "program": "The DFT code for the forces and phonopy 4.13 for the interpolation, with our own scripts for the force constants and sums", "known_error": "In our tests on crystals that r²SCAN makes magnetic metals, the highest optical frequency at Γ, without any longitudinal shift, was typically 4% from the measured one and at worst 19% (12 crystals), but it gave a stable ferromagnet (hcp Co) a large imaginary mode in two programs."}, "notes": ["The force constants are from frozen waves at 8 distinct wavevectors, on a superlattice that is at least 16 Å across.", "The electrons are smeared by 0.15 eV, which weakens any anomaly that comes from the Fermi surface.", "The sums over the modes are given whether or not the crystal survives to each temperature, and leave out anharmonicity, thermal expansion, the electrons' part and the spins' part.", "The k-points can move a metal's low modes far: in our tests a denser mesh raised one by half in one metal, and made a large imaginary one real in another.", "An instability that the Fermi surface causes between the calculated wavevectors could be missed, as could a weak one to a uniform strain.", "The Debye temperature is that of a Debye spectrum with the same mean frequency, and can lie far from the usual one, which rests on the sound waves.", "The dispersion's lines are in the reciprocal axes of the conventional cell, and run from Γ up to the wave that doubles the primitive cell. A point with * is interpolated, which is least sure for the lowest branches, and can make a real mode imaginary.", "The remaining notes are on the crystal's structure and ground state.", "r²SCAN puts Eu's filled 4f levels too high, which narrows the gap of a compound of divalent Eu or closes it, and its volume can be 5% too small.", "r²SCAN can choose the wrong magnetic order in a metal."], "values": {"has_imaginary_modes": false, "highest_frequency_cm-1": 337, "optical_frequencies_at_gamma_cm-1": [84, 84, 106, 106, 122, 128, 128, 129, 134, 178, 198, 289, 289, 294, 294], "frequencies_at_zone_boundary_cm-1": {"A": [52, 52, 52, 52, 77, 77, 121, 121, 121, 121, 136, 136, 192, 192, 292, 292, 292, 292], "M": [82, 84, 89, 92, 94, 107, 124, 125, 126, 142, 166, 173, 175, 182, 312, 312, 321, 322], "L": [87, 87, 91, 91, 94, 94, 125, 125, 136, 136, 169, 169, 179, 179, 312, 312, 321, 321]}, "dispersion_cm-1": {"(ζ, 0, 0)": {"ζ = 0": [0, 0, 0, 84, 84, 106, 106, 122, 128, 128, 129, 134, 178, 198, 289, 289, 294, 294], "ζ = 1/8*": [32, 35, 55, 82, 85, 108, 111, 125, 129, 134, 134, 137, 178, 197, 293, 296, 298, 300], "ζ = 1/4": [60, 62, 80, 87, 89, 102, 118, 130, 130, 134, 152, 158, 175, 191, 302, 306, 310, 312], "ζ = 3/8*": [78, 79, 84, 89, 96, 104, 123, 126, 129, 140, 169, 170, 176, 179, 309, 311, 319, 320], "ζ = 1/2": [82, 84, 89, 92, 94, 107, 124, 125, 126, 142, 166, 173, 175, 182, 312, 312, 321, 322]}, "(ζ, ζ, 0)": {"ζ = 0": [0, 0, 0, 84, 84, 106, 106, 122, 128, 128, 129, 134, 178, 198, 289, 289, 294, 294], "ζ = 1/6*": [68, 69, 80, 89, 94, 99, 129, 131, 134, 136, 154, 162, 174, 188, 304, 305, 316, 317], "ζ = 1/4": [85, 85, 87, 93, 95, 101, 129, 138, 142, 145, 170, 171, 174, 176, 305, 305, 330, 331], "ζ = 1/3*": [91, 91, 93, 94, 94, 95, 134, 134, 148, 151, 170, 170, 177, 177, 303, 303, 336, 337], "ζ = 1/2": [82, 84, 89, 92, 94, 107, 124, 125, 126, 142, 166, 173, 175, 182, 312, 312, 321, 322]}, "(0, 0, ζ)": {"ζ = 0": [0, 0, 0, 84, 84, 106, 106, 122, 128, 128, 129, 134, 178, 198, 289, 289, 294, 294], "ζ = 1/8*": [14, 14, 21, 81, 81, 108, 108, 116, 127, 127, 132, 134, 179, 197, 289, 289, 294, 294], "ζ = 1/4*": [27, 27, 41, 73, 73, 106, 113, 113, 126, 126, 135, 135, 183, 197, 290, 290, 294, 294], "ζ = 3/8*": [40, 40, 60, 63, 63, 93, 117, 117, 124, 124, 136, 136, 187, 195, 290, 290, 293, 293], "ζ = 1/2": [52, 52, 52, 52, 77, 77, 121, 121, 121, 121, 136, 136, 192, 192, 292, 292, 292, 292]}}, "density_of_states": {"bin_width_cm-1": 20, "percent_of_modes": [0, 0, 2, 7, 20, 5, 20, 5, 15, 4, 0, 0, 0, 0, 2, 14, 6]}, "mean_frequency_cm-1": 165, "mean_frequency_by_element_cm-1": {"Eu": 94, "Cu": 150, "P": 250}, "debye_temperature_of_the_mean_frequency_K": 316, "widest_gap_cm-1": 91, "branch_groups": [{"branches": 14, "range_cm-1": [0, 198], "kinetic_energy_percent": {"Eu": 43, "Cu": 40, "P": 18}}, {"branches": 4, "range_cm-1": [289, 337], "kinetic_energy_percent": {"P": 88, "Cu": 12}}], "zero_point_energy_meV_per_atom": 30.7, "vibrational_free_energy_meV_per_atom": {"50 K": 30, "100 K": 26, "200 K": 6, "298 K": -25, "600 K": -163, "1000 K": -404}, "vibrational_entropy_J_per_K_mol_atoms": {"50 K": 3.8, "100 K": 12.2, "200 K": 25.6, "298 K": 34.7, "600 K": 51.5, "1000 K": 64.1}, "isochoric_heat_capacity_J_per_K_mol_atoms": {"50 K": 8.1, "100 K": 16.2, "200 K": 21.8, "298 K": 23.4, "600 K": 24.5, "1000 K": 24.8}, "isochoric_specific_heat_at_298_K_J_per_g_K": 0.285, "mean_on_site_force_constant_N_per_m": {"Eu": 86, "Cu": 95, "P": 125}, "rms_displacement_along_one_axis_at_298_K_Å": {"Eu": 0.083, "Cu": 0.087, "P": 0.083}, "rms_displacement_along_one_axis_at_0_K_Å": {"Eu": 0.036, "Cu": 0.044, "P": 0.05}, "rms_displacement_by_axis_at_298_K_Å": {"Eu": {"c": 0.082, "perpendicular to c": 0.083}, "Cu": {"c": 0.097, "perpendicular to c": 0.081}, "P": {"c": 0.101, "perpendicular to c": 0.072}}}, "structure": {"cell": {"a": 4.032, "c": 8.267}, "sites": [["Eu", "2a", 0, 0, 0], ["Cu", "2c", "1/3", "2/3", 0.25], ["P", "2d", "1/3", "2/3", 0.75]], "relaxed_in": "r²SCAN", "starting_structure": "a calculated one from the Materials Project"}, "ground_state": {"method": "r²SCAN", "program": "dft", "energy_above_hull_meV_per_atom": 0, "magnetic_order": "ferromagnetic"}, "notes_on_the_results": {"notes": ["The zone's boundary is listed only where a wave doubles the cell. The softest mode there has 67% of its kinetic energy on Eu and 23% on Cu, and moves the atoms mostly perpendicular to c. Eu moves furthest.", "The forces are those of its calculated ferromagnetic order at 0 K."]}, "run_times": {"this_property": ["r²SCAN single point (6 atoms, 864 k-points, spin-polarised): 21 s on 4 vCPUs (Intel Xeon).", "r²SCAN single point, 27 runs (spin-polarised): from 27 s (6 atoms, 864 k-points) to 8.0 min (24 atoms, 216 k-points) on 16 vCPUs, summing to 93 min.", "phonopy, phonon spectrum and thermal properties from given force constants (6 atoms): 1 s on 4 vCPUs (AMD EPYC).", "phonopy, phonon density of states from given force constants (6 atoms): 1 s on 4 vCPUs (AMD EPYC).", "phonopy, phonon dispersion from given force constants (6 atoms): 1 s on 4 vCPUs (AMD EPYC).", "Together these used 25 vCPU-hours."]}}